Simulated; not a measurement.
{"film": "amorphous In–Ga–Zn oxide (In:Ga:Zn = 3:1:1)", "defect": "one added H", "method": "Plane-wave PAW DFT in VASP 6.6.1, with the potentials In_d, Ga_d_GW, Zn, O and H, at 450 eV, in a periodic amorphous cell of about 72 metal atoms, made self-consistent at the one k-point (¼, ¼, ¼). Each run begins with a rough one in PBEsol, which in a charged cell gives a BRMIX warning, as it starts from neutral atoms. Every run is a single point at a structure that r²SCAN relaxed in our DFT code, in a cell that a learned potential had quenched. A defect's structure is a minimum from a search about one site. It needn't be the lowest there, nor its charge the stable one. The cell has one defect for about 100 O, and a uniform background cancels any charge. Its O are matched to the perfect film's by the least movement, which also names any vacant site, and a distance from the defect is from the nearest of that site and its H. r²SCAN and LAK are meta-GGAs, and HSE06 is a screened hybrid. A shift is a core electron's binding energy, as XPS sees it, less its element's mean in the perfect cell. An initial-state shift has no hole, and is that of the depth of r²SCAN's 1s level, for the metals too. A shift with the hole comes from the cost in total energy of taking an electron from one atom's O 1s, In 3d, Ga 2p or Zn 2p shell and out of the cell, while the valence electrons relax, without spin, and the atoms and the other core electrons are held. That cost less the 1s level's depth is set against its mean over eight O, or two atoms of that metal, drawn at random from the perfect cell, and the difference is added to the initial-state shift. A defect's cell is aligned with the perfect one on the levels of the half of the atoms that lie furthest from the defect. The atoms described are any hydroxyl's O, the nearest metal to any H on metal and, where electrons are trapped, the nearby metal or pair of metals whose spheres gain most s electrons in r²SCAN. Beside an H, those must also match the metals that hold the electrons in our DFT code. If that leaves no O or no metal, the most changed one is added, which is that within 4 Å whose 1s level the defect moves most, up or down. In, Ga and Zn count as bonded to O within 2.65, 2.35 and 2.5 Å, and to H within 2.45, 2.2 and 2.25, and H to O within 1.3.", "film's_making": "The film is modelled by 8 cubic, periodic and stoichiometric cells of 168 atoms, with no surface and no hydrogen of their own. A learned potential cooled each from a melt, at 10 K/ps from 1,900 to 700 K, at no pressure. r²SCAN relaxed the cells to zero pressure, though a cube keeps a shear stress of about 1 GPa, and aged them: it put a vacancy (neutral, and +2) or a proton at each O, or a hydride beside each metal atom, relaxed, undid that and relaxed again, and kept any form that was over 0.04 eV lower with no O–O or metal–metal bond. A wider search can still find lower ones. A sputtered or ALD film isn't made so, and its structure may differ.", "known_errors": "An initial-state shift can have the wrong sign beside a defect: in our first 450 or so defects, r²SCAN's hole added 0.4 to 1.0 eV at a hydroxyl, and took 0.3 to 1.0 eV from a metal with trapped electrons, 0.2 ± 0.1 from a hydride's metal and 0.1 ± 0.2 from an O beside a vacancy. Beside a charged defect that was alone, with no free carriers, the shifts would be roughly 0.2 eV higher for each positive charge and lower for each negative one, which can be 100% of them, and that isn't added. The few drawn atoms leave the zero of the shifts with a hole unsure by about 0.04 eV, or 8% of a shift of 0.5 eV. In five defects' cells, a cutoff of 600 eV or four k-points moved r²SCAN's shifts by at most 0.01 eV, or 2% of their mean size. Between gases, such shifts were within about 5% of those of PySCF with all electrons, though each metal had only two or three gases. No larger cell was tried, and no second code has repeated a film.", "lab_check": "Against hydroxyls' measured O 1s shifts in eight crystalline hydroxides and oxyhydroxides, r²SCAN's were 14% (0.16 eV) off on average, mostly too small, which passes our bar of 25%. LAK's and HSE06's were 12% off. In amorphous InGaZnO₄, ZnGa₂O₄ and ZnAl₂O₄, seven separations of O 1s from a metal's line, less the same in that metal's own oxide, were 92% (0.23 eV) off in r²SCAN, which misses that bar, though the sources themselves scatter by 0.1 to 0.3 eV. The shifts of metal–metal bonds in GaSe and InSe had the right sign and were 33% too small, but are too few for a test. No shift at a vacancy or a hydride was checked.", "series": "XPS shifts: added H atoms in amorphous In–Ga–Zn oxide (In:Ga:Zn = 3:1:1)", "cell": {"name": "cell 5, site 107", "atoms_with_no_defect": "In42 Ga14 Zn14 O98", "side_Å": 13.07, "film's_density_g/cm³": 6.27}, "charge": "−1", "hydrogen_is": "a hydroxyl", "atoms_within_4_Å_of_the_defect_or_described_below,_by_their_numbers_in_this_cell,_xyz_in_Å": "H 168: 0.00 0.00 0.00; O 111: 0.11 0.97 0.32; O 74: -0.20 -1.38 -0.33; Zn 59: 1.30 0.39 1.84; In 4: -2.08 1.31 -0.22; Zn 58: 1.90 1.47 -0.72; O 128: 2.58 -0.10 0.33; In 19: 1.73 -1.69 -1.18; In 24: -0.47 -2.62 1.37; O 107: 1.08 -1.51 2.41; Ga 47: -1.45 -2.29 -1.41; O 125: 2.08 0.21 -2.23; O 143: -2.72 -0.72 -1.27; O 150: -1.80 1.76 -2.33; O 79: 0.42 -2.73 -2.49; O 77: 1.89 -3.22 0.29; O 131: -3.48 0.47 1.48; O 87: -2.12 -3.18 0.18; O 93: -0.43 0.66 3.85; In 39: -1.27 3.53 1.38", "about_this_form": ["Its H is bonded as at charge +1, and metals nearby trap the two further electrons. Except in Ga-rich films with no In, such forms nearly always lie over their site's form at +1 in HSE06, even with the Fermi level at the conduction edge."], "atoms": [{"line": "O 1s of atom 111", "is": "a hydroxyl's O", "neighbours_(and_how_many_O_each_metal_has)": "Zn at 2.01 Å (4 O), Zn at 2.13 Å (4 O), In at 2.28 Å (5 O); H at 1.031 Å", "from_the_defect_Å": 1.03, "in_the_perfect_film": "Zn at 2.01 Å (4 O), In at 2.06 Å (5 O), In at 2.08 Å (5 O)", "moved_from_there_Å": 0.99, "initial-state_shift_in_r²SCAN_eV": 0.33, "of_which_the_change_from_the_perfect_film_eV": 0.01, "shift_with_the_hole_eV": {"r²SCAN": 0.6, "LAK": 0.66, "HSE06": 0.57}}, {"line": "In 3d of atom 39", "is": "a metal with a share of the trapped electrons", "neighbours": "O at 2.14, 2.15, 2.23 and 2.41 Å; nearest metal In at 2.85 Å", "from_the_defect_Å": 4.0, "in_the_perfect_film": "O at 2.06, 2.08, 2.13, 2.15 and 2.24 Å; nearest metal Zn at 2.99 Å", "moved_from_there_Å": 0.39, "s_electrons_gained_in_r²SCAN": 0.14, "initial-state_shift_in_r²SCAN_eV": 0.1, "of_which_the_change_from_the_perfect_film_eV": -0.04, "shift_with_the_hole_eV": {"r²SCAN": -0.48, "LAK": -0.51, "HSE06": -0.52}}, {"line": "In 3d of atom 4", "is": "a metal with a share of the trapped electrons", "neighbours": "O at 2.17, 2.28, 2.36, 2.36 and 2.37 Å; nearest metal In at 2.85 Å", "from_the_defect_Å": 2.47, "in_the_perfect_film": "O at 2.08, 2.13, 2.16, 2.19 and 2.27 Å; nearest metal Ga at 3.22 Å", "moved_from_there_Å": 0.81, "s_electrons_gained_in_r²SCAN": 0.08, "initial-state_shift_in_r²SCAN_eV": 0.58, "of_which_the_change_from_the_perfect_film_eV": 0.18, "shift_with_the_hole_eV": {"r²SCAN": 0.07, "LAK": 0.06, "HSE06": 0.04}}], "other_atoms_within_4_Å": {"columns": "the atom (and its neighbours), its distance from the defect in Å, its initial-state shift in r²SCAN, and the change in that from the perfect film, in eV", "rows": ["O 74 (In2Ga, was In3Ga) 1.44 -0.18 -0.50", "Zn 59 (4 O) 2.28 0.08 0.10", "Zn 58 (4 O) 2.51 -0.01 0.00", "O 128 (In2Zn2) 2.61 -0.26 -0.18", "In 19 (6 O) 2.69 -0.56 -0.34", "In 24 (5 O, was 6 O) 2.99 -0.07 -0.12", "O 107 (In3Zn) 3.04 0.23 0.01", "Ga 47 (5 O) 3.05 -0.07 -0.10", "O 125 (In2GaZn) 3.06 0.08 0.02", "O 143 (In3Ga) 3.08 0.03 -0.11", "O 150 (In3) 3.43 -0.24 -0.23", "O 79 (InGa2) 3.72 -0.60 -0.50", "O 77 (In3, was In4) 3.74 -0.22 -0.52", "O 131 (In3Zn) 3.81 0.17 -0.20", "O 87 (In2Ga) 3.82 -0.61 -0.16", "O 93 (In2Ga) 3.93 -0.32 0.02"]}, "initial-state_shifts_in_r²SCAN_of_the_cell's_97_O_other_than_a_hydroxyl's": {"mean_change_from_the_perfect_film_of_the_11_within_4_Å_eV": -0.21, "greatest_eV": {"here": 0.76, "at_the_same_sites_in_the_perfect_film": 0.72}, "number_over_+0.8_eV": {"here": 0, "at_the_same_sites_in_the_perfect_film": 0}}, "rough_addition_to_the_shifts_beside_the_defect_if_it_were_alone,_with_no_background_or_free_carriers,_as_a_point_charge_in_the_film's_calculated_static_permittivity_eV": -0.19, "mean_seconds_for_one_hole_on_16_vCPUs,_with_the_last_two_starting_from_r²SCAN's_orbitals": {"the start in PBEsol": 245, "r²SCAN": 382, "LAK": 493, "HSE06": 2564}, "run_times": ["r²SCAN ground state, with core levels and field gradients, in VASP, 2 runs (168 to 169 atoms): 899 to 1,169 s each on 16 vCPUs (AMD EPYC).", "single points with a core hole in r²SCAN, then LAK, then HSE06, in VASP, 3 runs (169 atoms): 2,615 to 5,063 s each on 16 vCPUs (AMD EPYC, Intel Xeon).", "LAK ground state, with core levels and field gradients, in VASP (169 atoms): 1,028 s on 16 vCPUs (AMD EPYC).", "HSE06 ground state, with core levels and field gradients, in VASP (169 atoms): 3,884 s on 16 vCPUs (AMD EPYC)."]}